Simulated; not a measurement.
{"material": "amorphous SiO₂/largely crystalline HfO₂ with an oxide layer of 50% Ga and 50% Sc", "family": "dipole layers between amorphous silica and largely crystalline hafnia", "design": {"dopant": "Ga", "codopant": "Sc", "share": 50}, "added_cations_1e14_per_cm2": {"Ga": 3.63, "Sc": 3.63}, "method": "Learned potentials made this structure. NEP89 quenched the two films, and PET-MAD relaxed them, and then, with every mass set to 25 u, melted the middle of the stack at 5000 K, held it at 3200 K for 4.5 ps, cooled it to 1400 K in 9 ps and then to 100 K, and relaxed it. r²SCAN at 500 eV (PAW, Γ point, dipole correction) then relaxed it for up to 12 steps, towards 0.12 eV/Å. Atoms tagged 0 stayed where the potentials put them, and those tagged 2 moved as one body. The undoped stacks' and crystalline oxides' values were calculated beforehand in the DFT code, with the same PAW files. A threshold shift is the vacuum step of a blank, which is the same stack with a layer of HfO₂, less this stack's.", "check_against_measurements": "This method missed its check: for six elements, differences between mean shifts were 0.32 V off, where 0.25 was allowed and predicting no change gives 0.44. That supports a large change's direction, and not its size. The other quantities are unchecked. No measured shift was compared for Ga. Measured with Sc alone, in other stacks: −0.05 V for a whole film of its oxide, with fixed charge taken out (Adachi et al., ECS Transactions 11(4), 157, 2007).", "limits": "There is no silicon channel, gate metal or fixed charge, and the layer was put at the interface by hand. The potentials have no explicit long-range electrostatics. PET-MAD's energies favour large dipoles more than r²SCAN's do, so it probably exaggerates differences between layers. The slab's free faces can set its gap. The melt's height is fixed by an assumed volume for each oxide, which the added thickness mostly repeats.", "note": "This is one small glass. Its step scatters from glass to glass by 0.6 to 1.2 V, depending on the layer, so only the mean of many is a prediction. A state's shares are as the DFT code divides it among the atoms, and another division would give other shares.", "zero_of_the_shifts": "The blank only adds HfO₂ to HfO₂, which should shift nothing, yet its vacuum step lies 0.26 ± 0.05 V from that of the stack with no layer, for an unknown cause. So the zero of these shifts is unsure by about that much, and those from the blank were mostly more negative than the measured ones. This layer's mean shift is negative from the blank and positive from the stack with no layer, so the calculation doesn't show which way it moves a threshold.", "threshold_shift_of_all_cells_V": {"mean": -0.052, "standard_error": 0.061, "cells": 126, "mean_from_the_stack_with_no_layer": 0.207}, "r2SCAN": {"vacuum_step_hafnia_less_silica_eV": -1.691, "slab_gap_eV": 4.209, "highest_filled_state_shares": {"Si": 0.03, "O": 0.95, "Hf": 0.01, "Ga": 0.0, "Sc": 0.01}, "lowest_empty_state_shares": {"Si": 0.01, "O": 0.41, "Hf": 0.37, "Ga": 0.06, "Sc": 0.15}, "threshold_shift_V": -0.401, "largest_force_left_eV_per_angstrom": 0.11, "dopants": {"Ga": {"effective_coordination_number": 3.83, "oxygen_bond_angstrom": 1.844, "share_of_its_oxygens_on_Si": 0.43, "share_of_its_oxygens_on_Hf": 0.57}, "Sc": {"effective_coordination_number": 5.07, "oxygen_bond_angstrom": 2.092, "share_of_its_oxygens_on_Si": 0.23, "share_of_its_oxygens_on_Hf": 0.77}}, "Si_O_Si_bridges": 43, "oxygens_on_one_Si": 10, "O_O_bonds": 0}, "structure_from_the_learned_potentials": {"cell_angstrom": [10.5, 10.5, 29.0], "elements": "Si O Si Si Si O O O O Si O O Si O O O O O Si O O Si O O Si Si O Si O Si O O O O Si O O Si O Si O O O Si Si O Si Si Si O Si O O O Si O O O O O O O O Si O O O O O Si O O O Hf Hf Hf Hf Hf Hf O Hf O Hf O O O O O Hf Hf O O O O Hf O O O Hf O O O O O Hf O O O O Hf Hf Hf Hf O O O O O O O O Hf O Hf O O O Hf O O O O Hf O O O O Hf O Hf O O Hf O Ga Ga O O O O Ga Sc O O Sc O O O Sc Sc Ga O O O", "tags": "11110110001110111110001100100110001001000111100100111100011001000011011112122121111121212221122221111212121121221211221111211221112211222222122211111111111111111111", "positions_angstrom": [[9.247, 8.493, 11.918], [7.775, 8.406, 12.628], [5.745, 6.553, 11.297], [2.171, 7.065, 9.625], [8.864, 7.868, 6.554], [9.791, 1.987, 12.512], [1.269, 5.799, 10.079], [5.533, 2.681, 6.892], [7.373, 4.471, 6.252], [2.384, 2.802, 9.107], [3.113, 9.526, 12.812], [9.55, 4.261, 10.527], [6.306, 4.544, 13.523], [10.433, 10.126, 8.782], [4.288, 9.745, 10.457], [8.788, 1.381, 9.972], [9.189, 7.733, 10.489], [3.165, 1.589, 9.845], [7.91, 7.328, 9.578], [9.747, 3.645, 5.603], [7.304, 3.575, 8.696], [9.928, 2.061, 5.983], [7.528, 4.202, 14.533], [9.515, 10.051, 11.566], [4.35, 5.27, 9.011], [6.373, 3.944, 7.402], [2.289, 8.063, 10.879], [0.784, 9.171, 7.77], [3.167, 4.187, 8.892], [0.942, 4.996, 14.163], [0.523, 3.568, 14.757], [6.188, 0.344, 5.873], [8.029, 0.079, 7.718], [1.421, 7.861, 8.456], [0.63, 4.542, 10.905], [2.064, 2.247, 7.644], [4.922, 0.519, 8.225], [5.91, 1.722, 12.143], [10.311, 8.581, 6.633], [8.949, 4.845, 6.384], [3.718, 6.763, 9.091], [0.172, 6.272, 14.911], [6.537, 5.822, 12.524], [8.569, 4.472, 9.254], [4.491, 0.683, 9.765], [1.906, 10.106, 7.087], [2.13, 1.106, 6.51], [8.969, 1.047, 11.558], [5.07, 1.144, 6.725], [5.334, 5.141, 7.743], [3.61, 8.717, 11.516], [4.601, 7.514, 11.968], [5.625, 1.512, 10.576], [7.731, 5.756, 9.644], [7.746, 10.481, 6.112], [3.649, 1.097, 5.927], [9.071, 6.394, 5.879], [5.136, 5.278, 10.444], [5.318, 3.786, 19.491], [9.815, 1.931, 7.612], [0.899, 1.515, 5.512], [4.837, 0.958, 13.073], [9.45, 4.824, 7.941], [9.256, 0.728, 8.551], [8.181, 7.773, 8.039], [7.981, 8.925, 5.673], [6.114, 3.241, 12.532], [7.383, 0.885, 12.334], [8.751, 1.072, 5.395], [3.376, 0.416, 13.617], [6.504, 7.671, 10.324], [1.276, 3.198, 10.226], [1.798, 1.033, 20.023], [7.076, 9.145, 23.176], [5.089, 2.313, 18.04], [8.826, 6.561, 22.077], [5.324, 1.309, 22.074], [3.486, 5.001, 19.429], [5.324, 6.558, 22.078], [2.408, 5.39, 14.993], [7.076, 4.828, 19.446], [7.291, 0.853, 17.972], [8.679, 7.44, 18.122], [1.729, 8.13, 16.016], [1.823, 10.44, 23.545], [0.184, 0.948, 17.958], [0.079, 5.152, 21.597], [1.848, 6.247, 19.895], [0.076, 9.148, 23.176], [1.824, 6.559, 22.081], [0.072, 10.402, 21.592], [6.524, 9.952, 15.107], [0.888, 10.426, 15.403], [3.573, 10.397, 21.59], [0.076, 3.896, 23.178], [7.076, 2.422, 21.786], [1.823, 2.746, 23.602], [7.018, 6.246, 17.969], [0.017, 8.589, 14.854], [3.643, 10.303, 15.148], [7.271, 3.52, 17.777], [8.826, 7.997, 23.604], [8.71, 1.87, 16.145], [5.324, 10.438, 23.547], [7.015, 10.084, 19.467], [0.076, 7.678, 21.786], [3.274, 1.007, 17.848], [4.15, 9.117, 17.4], [8.823, 10.438, 23.551], [1.755, 2.391, 18.487], [8.826, 1.31, 22.076], [3.576, 9.145, 23.175], [5.307, 7.502, 18.13], [1.825, 7.999, 23.605], [5.183, 6.293, 19.84], [10.401, 8.073, 12.942], [7.077, 10.395, 21.591], [3.574, 7.672, 21.789], [5.314, 8.907, 19.675], [8.974, 9.022, 19.364], [8.828, 3.79, 19.734], [8.928, 2.312, 18.264], [0.075, 2.43, 21.783], [2.252, 9.945, 16.774], [3.631, 6.107, 17.513], [7.076, 7.672, 21.787], [8.822, 5.188, 23.548], [0.085, 5.014, 19.509], [8.904, 1.045, 19.944], [8.804, 6.321, 19.93], [5.325, 2.746, 23.6], [3.571, 5.145, 21.595], [0.147, 10.201, 19.535], [5.318, 0.99, 19.754], [7.073, 5.146, 21.592], [3.574, 2.423, 21.787], [5.323, 5.187, 23.55], [3.574, 3.894, 23.178], [8.827, 2.746, 23.604], [1.822, 1.311, 22.073], [1.753, 9.292, 18.692], [5.325, 7.997, 23.601], [7.075, 3.894, 23.176], [1.825, 5.189, 23.557], [4.158, 5.822, 15.527], [7.517, 9.889, 13.57], [1.807, 3.769, 19.909], [5.192, 7.338, 15.804], [4.979, 4.718, 14.415], [9.102, 10.187, 14.466], [4.99, 9.148, 15.674], [3.681, 10.138, 19.492], [0.89, 4.878, 12.5], [2.174, 1.432, 13.578], [0.278, 1.692, 14.226], [10.379, 6.284, 17.875], [0.143, 3.538, 17.98], [3.378, 3.501, 17.922], [1.451, 6.31, 16.607], [8.126, 10.304, 16.339], [7.251, 3.028, 15.872], [6.99, 8.775, 17.761], [9.297, 8.511, 16.474], [5.606, 2.292, 16.177]]}, "structure_after_r2SCAN": {"cell_angstrom": [10.5, 10.5, 29.0], "elements": "Si O Si Si Si O O O O Si O O Si O O O O O Si O O Si O O Si Si O Si O Si O O O O Si O O Si O Si O O O Si Si O Si Si Si O Si O O O Si O O O O O O O O Si O O O O O Si O O O Hf Hf Hf Hf Hf Hf O Hf O Hf O O O O O Hf Hf O O O O Hf O O O Hf O O O O O Hf O O O O Hf Hf Hf Hf O O O O O O O O Hf O Hf O O O Hf O O O O Hf O O O O Hf O Hf O O Hf O Ga Ga O O O O Ga Sc O O Sc O O O Sc Sc Ga O O O", "tags": "11110110001110111110001100100110001001000111100100111100011001000011011112122121111121212221122221111212121121221211221111211221112211222222122211111111111111111111", "positions_angstrom": [[9.374, 8.488, 11.792], [7.908, 8.352, 12.496], [5.776, 6.582, 11.258], [2.175, 7.065, 9.616], [8.864, 7.868, 6.554], [9.868, 2.005, 12.471], [1.276, 5.792, 10.046], [5.533, 2.681, 6.892], [7.373, 4.471, 6.252], [2.384, 2.802, 9.107], [3.147, 9.585, 12.753], [9.545, 4.27, 10.522], [6.446, 4.543, 13.395], [10.433, 10.126, 8.782], [4.314, 9.753, 10.425], [8.81, 1.405, 9.958], [9.268, 7.743, 10.367], [3.194, 1.616, 9.866], [7.93, 7.326, 9.559], [9.747, 3.645, 5.603], [7.304, 3.575, 8.696], [9.928, 2.061, 5.983], [7.678, 4.23, 14.398], [9.624, 10.061, 11.498], [4.35, 5.27, 9.011], [6.373, 3.944, 7.402], [2.316, 8.059, 10.873], [0.784, 9.171, 7.77], [3.167, 4.187, 8.892], [1.041, 4.97, 14.08], [0.622, 3.571, 14.727], [6.188, 0.344, 5.873], [8.029, 0.079, 7.718], [1.421, 7.861, 8.456], [0.631, 4.532, 10.859], [2.064, 2.247, 7.644], [4.922, 0.519, 8.225], [6.024, 1.73, 12.053], [10.311, 8.581, 6.633], [8.949, 4.845, 6.384], [3.718, 6.763, 9.091], [0.304, 6.275, 14.804], [6.623, 5.858, 12.445], [8.564, 4.474, 9.25], [4.512, 0.699, 9.755], [1.906, 10.106, 7.087], [2.13, 1.106, 6.51], [9.06, 1.051, 11.523], [5.07, 1.144, 6.725], [5.334, 5.141, 7.743], [3.635, 8.734, 11.483], [4.645, 7.548, 11.955], [5.694, 1.512, 10.503], [7.734, 5.758, 9.658], [7.746, 10.481, 6.112], [3.649, 1.097, 5.927], [9.071, 6.394, 5.879], [5.137, 5.297, 10.442], [5.489, 3.684, 19.259], [9.815, 1.931, 7.612], [0.899, 1.515, 5.512], [4.936, 0.992, 12.978], [9.45, 4.824, 7.941], [9.256, 0.728, 8.551], [8.181, 7.773, 8.039], [7.981, 8.925, 5.673], [6.308, 3.246, 12.392], [7.476, 0.868, 12.263], [8.751, 1.072, 5.395], [3.473, 0.481, 13.532], [6.523, 7.698, 10.281], [1.244, 3.178, 10.183], [1.94, 0.952, 19.773], [7.238, 9.04, 22.921], [5.266, 2.223, 17.803], [8.988, 6.456, 21.822], [5.486, 1.204, 21.819], [3.664, 4.906, 19.185], [5.486, 6.454, 21.823], [2.533, 5.371, 14.825], [7.237, 4.743, 19.194], [7.467, 0.768, 17.744], [8.842, 7.35, 17.888], [1.928, 8.106, 15.792], [1.985, 10.335, 23.29], [0.371, 0.847, 17.691], [0.241, 5.047, 21.342], [2.016, 6.151, 19.631], [0.237, 9.043, 22.921], [1.986, 6.454, 21.826], [0.233, 10.297, 21.337], [6.644, 9.883, 14.948], [1.022, 10.38, 15.188], [3.735, 10.292, 21.335], [0.237, 3.791, 22.923], [7.238, 2.317, 21.531], [1.984, 2.641, 23.347], [7.18, 6.157, 17.714], [0.183, 8.529, 14.661], [3.789, 10.34, 15.037], [7.423, 3.42, 17.552], [8.988, 7.892, 23.348], [8.894, 1.805, 15.898], [5.486, 10.333, 23.292], [7.181, 9.985, 19.23], [0.238, 7.573, 21.531], [3.454, 0.933, 17.641], [4.29, 9.044, 17.216], [8.985, 10.333, 23.296], [1.939, 2.32, 18.253], [8.988, 1.205, 21.821], [3.737, 9.04, 22.92], [5.479, 7.418, 17.892], [1.986, 7.894, 23.35], [5.354, 6.193, 19.593], [10.552, 8.017, 12.757], [7.239, 10.29, 21.336], [3.736, 7.567, 21.534], [5.492, 8.8, 19.451], [9.131, 8.93, 19.136], [8.988, 3.698, 19.488], [9.102, 2.229, 18.023], [0.236, 2.325, 21.528], [2.363, 9.918, 16.575], [3.795, 6.039, 17.289], [7.238, 7.567, 21.532], [8.984, 5.083, 23.293], [0.243, 4.913, 19.263], [9.084, 0.962, 19.691], [8.954, 6.225, 19.684], [5.487, 2.641, 23.346], [3.733, 5.04, 21.34], [0.305, 10.117, 19.288], [5.49, 0.885, 19.506], [7.234, 5.041, 21.338], [3.736, 2.318, 21.532], [5.485, 5.082, 23.295], [3.735, 3.789, 22.923], [8.988, 2.642, 23.349], [1.984, 1.206, 21.818], [1.908, 9.196, 18.479], [5.487, 7.892, 23.346], [7.237, 3.789, 22.921], [1.986, 5.084, 23.302], [4.286, 5.778, 15.332], [7.614, 9.829, 13.416], [1.985, 3.679, 19.672], [5.319, 7.298, 15.588], [5.095, 4.637, 14.26], [9.218, 10.081, 14.294], [5.098, 9.111, 15.491], [3.856, 10.029, 19.245], [0.943, 4.842, 12.437], [2.298, 1.525, 13.525], [0.37, 1.7, 14.168], [10.537, 6.203, 17.664], [0.313, 3.445, 17.759], [3.56, 3.43, 17.68], [1.646, 6.316, 16.468], [8.283, 10.204, 16.142], [7.419, 2.957, 15.648], [7.151, 8.692, 17.522], [9.498, 8.471, 16.311], [5.789, 2.187, 15.941]]}, "run_times": ["melt and quench of 2 cells with the learned potential PET-MAD, 64 runs (164 atoms): 2,582 to 6,351 s each on 4 vCPUs (AMD EPYC, Intel Xeon).", "r²SCAN relaxation, 127 runs (164 atoms): 113 to 1,102 s each on 16 vCPUs (AMD EPYC, Intel Xeon).", "HSE06 single point, 4 runs (164 atoms): 692 to 893 s each on 16 vCPUs (AMD EPYC, Intel Xeon)."]}